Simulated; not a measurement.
{"formula": "Cr2TaO6", "space_group": "P-31m", "property": "optical response and colour of a metal", "method": {"name": "r²SCAN+U (U = 1 eV on Cr)", "program": "dft", "known_error": "In our tests on 21 metals, its reflectance near 633 nm missed the measured one by 4 percentage points in the median, but by 19 to 28 in copper, TiN and AuAl₂, and in an earlier test by 38 in VN."}, "notes": ["The spectrum is that of independent particles, without local fields or spin–orbit coupling. The free electrons' damping isn't calculated, but taken as 0.1 eV. The transitions between bands are smeared by 0.1 eV, and their lifetimes, which would smooth peaks and dips, are left out.", "A reflectance is a flat surface's at normal incidence, and the colour is that of its mirror reflection in daylight. They and ε are means over polarisations. The film is free-standing and has that mean ε, and the sunlight is AM1.5G. The sphere is far smaller than the wavelength, and a value for a range is a mean over photon energy.", "These are the figures of the magnetic order that is given, and can change much with that order. The plasma energy and colour can be far off if the moments are false.", "The lowest plasmon is taken as the first energy at which ε₁ rises through zero with an ε₂ under 2, or under 5 if that zero is sharp. The strongest peak of energy loss can lie far higher.", "The remaining notes are on the crystal's structure and ground state.", "r²SCAN+U can choose the wrong magnetic order, or give one to a crystal that really has none."], "caution": "The crystal's structure or ground state is in some doubt; see the notes after the results.", "structure": {"cell": {"a": 4.885, "c": 4.405}, "sites": [["Cr", "2c", "1/3", "2/3", 0], ["Ta", "1b", 0, 0, 0.5], ["O", "6k", 0.3352, 0, 0.2412]], "relaxed_in": "r²SCAN+U (U = 1 eV on Cr)", "starting_structure": "a calculated one from the Alexandria database"}, "values": {"unscreened_plasma_energy_of_free_electrons_eV": 1.58, "least_unscreened_plasma_energy_over_polarisations_eV": 1.45, "polarisation_of_plasmon_and_onset": "along c", "lowest_plasmon_eV": 1.11, "interband_onset_eV": null, "width_of_clear_window_above_plasmon_eV": 0.83, "reflectance_percent": {"450 nm": 20, "550 nm": 19, "633 nm": 18, "650 nm": 18}, "permittivity_at_633_nm": {"ε1": 5.8, "ε2": 1.3}, "interband_ε2": {"0.5 eV": 7.5, "0.75 eV": 6.3, "1 eV": 3.3, "1.25 eV": 0.91, "1.5 eV": 0.41, "2 eV": 1.3, "3 eV": 2.0, "5 eV": 7.0}, "colour_CIELAB": {"L*": 50, "a*": -1, "b*": -3, "C*": 3}, "sunlight_absorbed_by_an_opaque_piece_percent": 80, "daylight_through_a_10_nm_film_percent": 81, "width_of_hyperbolic_range_eV": 0.0, "absorption_of_a_small_sphere_in_water_um2_per_um3": {"400 to 700 nm": 3.9, "700 to 1350 nm": 5.8}, "mean_interband_ε2_from_800_to_2500_nm": 3.5}, "ground_state": {"method": "r²SCAN+U", "program": "dft", "energy_above_hull_meV_per_atom": 50, "magnetic_order": "ferromagnetic"}, "notes_on_the_results": {"notes": ["The free electrons' plasma energy is 1.58 eV (1.5 across c and 1.8 along c). The plasmon is given for light polarised along c, where the crystal conducts best. With the transitions between bands, the lowest plasmon lies at 1.11 eV, where that polarisation's ε₁ rises through zero and ε₂, with the free electrons' part, is 1.0. By axis, the lowest plasmons are: none under 8 eV (a zero at 0.64 eV is too damped) across c and 1.11 eV along c.", "Up to 8 eV, the mean ε₂ of the transitions between bands has a local peak of 7.5 at 5.2 eV. For light polarised along c, the ε₂ of the transitions between bands is already over 1 at 0.3 eV, the lowest energy that is looked at, so no onset is given. But it falls under 1 higher up. Counting only energies below 5 eV, it stays there longest from 1.09 eV, and that stretch ends at 1.95 eV. It stays under 1 from the plasmon up to 1.95 eV, which is a clear window of 0.83 eV.", "Between 0.5 and 5 eV, a small sphere of it in water absorbs with its most prominent peak at 1.00 eV, where its cross-section for each volume is 20 μm² per μm³ and ε is −2.2 + 2.6i for the polarisation that absorbs most. By 5 eV that cross-section has risen further, to 28. The sphere's plasmon needs ε₁ near −3.5 and a small ε₂.", "From 0.64 eV to 1.11 eV, ε₁ is negative for one polarisation and positive for another, and that is the widest of several such stretches. But to count as hyperbolic it has to be larger in size than ε₂ in both, and no such range is 0.05 eV wide. Within that stretch it comes nearest at 1.09 eV, where ε is 0.97 + 2.6i across c and −0.45 + 1.2i along c.", "The remaining notes are on the crystal's structure and ground state.", "The crystal comes out as a metal with its U, which suits insulators: a U favours moments, and an order of charges or orbitals that would open a gap can be missed."]}, "run_times": {"this_property": ["r²SCAN+U single point with independent-particle optics (9 atoms, 1,584 k-points, 89 bands, k·p interpolation between the k-points, spin-polarised): 52 s on 16 vCPUs (Intel Xeon)."]}}